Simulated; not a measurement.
{"formula": "AgInS2", "space_group": "I-42d", "property": "point defect", "of": {"defect": "Ag on In's site"}, "method": {"name": "DD-RSH-CAM supercell at one k-point, with the atoms relaxed from where r²SCAN left them after a search in PBEsol, and corrected for its size, with r²SCAN's changes of energy in a larger supercell of 96 atoms", "program": "VASP 6.6.1, with our DFT code for the band gap and the permittivities, and pydefect 0.10.1 for the correction", "known_error": "This sort of defect wasn't checked systematically, but donors' levels deeper than 0.1 eV were 0.4 eV from measured ones on average, and anion vacancies' 0.2 eV; those tests had no larger supercell and no relaxation in the hybrid."}, "notes": ["Charges from +4 to −4 were calculated, in a supercell of 48 atoms whose images lie 10.9 Å apart. There, at one mean-value k-point, away from Γ, VASP relaxed 36 defect structures with PBEsol, and then, with r²SCAN, the best at each charge that the defect held. A relaxation stops, often at its first step in the second functional, once it is predicted to gain under 4 meV more in the first or 8 meV in the second, and that gain is counted. One that runs out of steps may have up to 50 meV left. The size correction (after Kumagai and Oba) uses a static permittivity of 9.5 to 10.1 by axis.", "VASP then relaxed the perfect cell and eight of the defect's structures in DD-RSH-CAM, on the same lattice. The perfect cell's atoms moved by up to 0.03 Å, which gained 0.08 eV, and the defect's structures were given the same moves beforehand. The valence-band top is the perfect cell's highest level, moved by r²SCAN's step from its k-point to the true top. The gap of 2.06 eV is DD-RSH-CAM's by our DFT code on r²SCAN's structure, plus the 0.11 eV by which relaxing widened it at the cell's k-point. DD-RSH-CAM's share of exact exchange falls from 100% at short range to 15% at long range, which is the inverse of the crystal's electronic permittivity, and is half way between at 0.4 Å.", "Where Ag has a partly filled d or f shell, its levels are less sure, since its starting structures and spins come from semilocal functionals, and a hybrid too can misplace such a shell.", "Each charge's spin was chosen at a k-point that splits degenerate levels, and in PBEsol unless another came close there, so a higher one may be the true one. Only the nearest neighbours are listed, so longer bonds may be left out.", "The remaining notes are on the crystal's structure and ground state.", "r²SCAN puts Cu's and Ag's filled d levels too high, so such a compound's gap is typically 0.6 to 1.1 eV too narrow, and can close."], "caution": "Some of these results are doubtful; see the notes after them.", "structure": {"cell": {"a": 5.897, "c": 11.328}, "sites": [["Ag", "4a", 0, 0, 0], ["In", "4b", 0, 0, 0.5], ["S", "8d", 0.2618, 0.25, 0.125]], "relaxed_in": "r²SCAN", "starting_structure": "a measured one from the Crystallography Open Database"}, "values": {"host_band_gap_eV": 2.06, "stable_charges": [1, -1, -2], "transition_levels": [{"charges": "+1/-1", "above_valence_band_eV": 0.83, "below_conduction_band_eV": 1.23}, {"charges": "-1/-2", "above_valence_band_eV": 1.26, "below_conduction_band_eV": 0.8}]}, "ground_state": {"method": "r²SCAN", "program": "our DFT code", "energy_above_hull_meV_per_atom": 0, "magnetic_order": "none"}, "notes_on_the_results": {"notes": ["With r²SCAN, VASP also relaxed the states that are stable or nearly so in a larger supercell, of 96 atoms whose images lie 13.7 Å apart, and corrected them likewise. That changed their energies by −0.04 eV at +1, +0.08 eV at 0, +0.02 eV at −1 and −0.04 eV at −2. DD-RSH-CAM wasn't run in that cell, and its energies at those charges are given the same changes.", "As the Fermi level rises through the gap, the defect's charge goes from +1 to −1, then −2. (+1/−1) lies 0.83 eV above the valence-band top and 1.23 eV below the conduction-band bottom. It takes more than one electron at once (negative U), and there the charge 0 lies 0.13 eV higher. (−1/−2) lies 1.26 eV above the valence-band top and 0.80 eV below the conduction-band bottom.", "Counting from the valence-band top, the study from r²SCAN's energies, in HSE06's gap of 1.5 eV, has (+1/−1) at 0.31 eV; (−1/−2) at 1.18 eV. That puts (+1/−1) 1.16 eV and (−1/−2) 0.29 eV below HSE06's conduction-band bottom. Not all of that study's levels are settled.", "At a charge of −2, it has 4 S at 2.54 Å, where In had 4 S at 2.46 Å. At a charge of −1, with one unpaired electron and 63% of the atoms' spin on two S and one Ag, it has 4 S at 2.48 to 2.54 Å, where In had 4 S at 2.46 Å. At a charge of +1, with one unpaired electron and 52% of the atoms' spin on two S and one Ag, it has 3 S at 2.37 to 2.63 Å, where In had 4 S at 2.46 Å (of which 1 S is now 2.92 Å away), and lies 0.9 Å off the site, and 2 S atoms have moved 0.9 to 1.1 Å off their sites, and two S have formed a bond of 2.08 Å.", "The defect's own relaxation in DD-RSH-CAM gained 0.08 eV at +4, 0.17 eV at +3, 0.08 eV at +2, 0.05 eV at +1, 0.03 eV at 0, 0.02 eV at −1 and 0.03 eV at −2.", "The following capture's numbers are only for information, and aren't settled, since one of its two states isn't counted as stable. At a charge of +1 the defect can capture an electron from the conduction-band bottom, which frees 1.11 eV. Its luminescence isn't settled, since with the atoms held the charge of 0 didn't stay on the defect, so these numbers are only for information. The atoms then move, by 18.2 amu^½ Å in mass-weighted distance, and give 1.75 eV to phonons, which is more than that, so it gives off no light. Of that relaxation, 0.06 eV is the correction for the cell's size, mostly for the ions' polarisation beyond it. The motion and its forces are only those within the cell. By the forces that set off that motion, the phonons' mean energy is 5 meV, and so the Huang–Rhys factor is 332. The two states' parabolas cross 0.06 eV up, which is the classical barrier to capture without light. Any error in DD-RSH-CAM's gap passes into these energies. This capture is at the level (+1/0), 0.95 eV above the valence-band top and 1.11 eV below the conduction-band bottom. That isn't among the levels above, since the state at a charge of 0 misses being stable by 0.13 eV where it comes nearest. In that state, with two unpaired electrons and 63% of the atoms' spin on four S and one Ag, it has 4 S at 2.49 Å, where In had 4 S at 2.46 Å."]}, "run_times": {"this_property": ["Our DFT code, r²SCAN DFPT permittivity and Born charges with their ground state (8 atoms, 147 k-points, further k-points of its own for the field's response): 27 s on 16 vCPUs (AMD EPYC).", "Our DFT code, RPA@r²SCAN dielectric matrix at one q-point with its ground state (8 atoms, 4 k-points, 822 empty bands, 150 eV screening cutoff): 30 s on 16 vCPUs (Intel Xeon).", "Our DFT code, DD-RSH-CAM single point (8 atoms, 75 k-points): 67 s on 16 vCPUs (Intel Xeon).", "Our DFT code, DD-RSH-CAM's screened stand-in single point with band energies (8 atoms, 75 k-points, bands at 2 k-points): 31 s on 16 vCPUs (AMD EPYC).", "Our DFT code, r²SCAN single point (8 atoms, 75 k-points): 8 s on 4 vCPUs (Intel Xeon).", "Our DFT code, HSE06 single point with band energies (8 atoms, 75 k-points, bands at 2 k-points): 42 s on 16 vCPUs (AMD EPYC).", "Our DFT code, r²SCAN single point with band energies (8 atoms, 5×5×5 k-mesh, bands at 4 k-points): 10 s on 4 vCPUs (AMD EPYC).", "Our DFT code, r²SCAN DFPT Γ-point phonons, permittivity and Born charges with their ground state (8 atoms, 147 k-points, further k-points of its own for the field's response): 46 s on 16 vCPUs (Intel Xeon).", "pydefect, finite-size charge corrections, 55 runs: 1 to 3 s each on 4 vCPUs, summing to 1.9 min.", "Its runs, timed or not, include those on the perfect crystal, and the semilocal search for the defect's structures."]}}